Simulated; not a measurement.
{"series": "decomposition of an adsorbed fragment, as the top layers change (reaction: GeH₂* → GeH* + H*; crystal: Si; face: (001)-2×1; cover of the other sites: none; site: the two atoms of one dimer, bridged)", "what_changes": "the top layers", "about": "These values are gathered from the members' own records, and the series may have further members that aren't given here. A pair of members is compared in the methods that have both. The methods disagree on it if two put it in opposite orders, each by more than any stated margin, and it's otherwise too close to tell if one is within that margin. Signs are counted likewise. A percentage is null where the mean size is within the margin. Agreement between methods doesn't show that they're right.", "quantities": [{"quantity": "the barrier from the lowest earlier minimum on the surface to the saddle, in eV"}, {"quantity": "the largest rise on the whole way from the reactants to the products, any desorption included, in eV"}, {"quantity": "the reaction energy, in eV", "methods_and_checks": ["Plane-wave PAW DFT on slabs in the DFT code, with no zero-point terms. A learned potential proposed the structures, r²SCAN+rVV10 converged them, and any other method is a single point on those. This sort of step missed our check against measurements. Against a barrier that we estimated from the measured lifetime of SiH₃ on Si(001) and an assumed prefactor, with zero-point terms added and the lowest of our mechanisms, r²SCAN+rVV10 was 0.34 eV too low (36% of its size). On the same structures the error was 0.34 eV (37%) in HSE06-D3(BJ), 0.53 eV (56%) in rev-vdW-DF2, 0.40 eV (43%) in RPBE. RPBE has no dispersion term, so can put a state that dispersion binds, as it does a large adsorbed molecule, far too high. The methods' agreement is therefore also counted without it."], "members": [{"member": "the crystal's own, bridging the two atoms of one dimer (Si and Si)", "note": "Its own record lists a doubt.", "r²SCAN+rVV10": -0.38, "HSE06-D3(BJ)": -0.27, "rev-vdW-DF2": -0.33, "RPBE": -0.28}, {"member": "with its top layer of Ge, bridging the two atoms of one dimer (Ge and Ge)", "note": "Its own record lists a doubt.", "r²SCAN+rVV10": -0.08, "HSE06-D3(BJ)": -0.02, "rev-vdW-DF2": -0.05, "RPBE": 0.0}], "agreement": {"margin": 0.03, "all methods but RPBE": {"on_each_member's_sign": {"agree": 1, "disagree": 0, "too_close_to_tell": 1}, "on_each_pair's_order": {"agree": 1, "disagree": 0}}, "all methods": {"on_each_member's_sign": {"agree": 1, "disagree": 0, "too_close_to_tell": 1}, "on_each_pair's_order": {"agree": 1, "disagree": 0}}, "HSE06-D3(BJ) against r²SCAN+rVV10": {"on_each_member's_sign": {"agree": 1, "disagree": 0, "too_close_to_tell": 1}, "on_each_pair's_order": {"agree": 1, "disagree": 0}, "mean_difference": 0.085, "mean_absolute_difference_as_percent_of_the_mean_size": 37.0, "mean_absolute_difference_in_changes_between_members_as_percent_of_their_mean_size": 16.7}, "rev-vdW-DF2 against r²SCAN+rVV10": {"on_each_member's_sign": {"agree": 2, "disagree": 0}, "on_each_pair's_order": {"agree": 1, "disagree": 0}, "mean_difference": 0.04, "mean_absolute_difference_as_percent_of_the_mean_size": 17.4, "mean_absolute_difference_in_changes_between_members_as_percent_of_their_mean_size": 6.7}, "RPBE against r²SCAN+rVV10": {"on_each_member's_sign": {"agree": 1, "disagree": 0, "too_close_to_tell": 1}, "on_each_pair's_order": {"agree": 1, "disagree": 0}, "mean_difference": 0.09, "mean_absolute_difference_as_percent_of_the_mean_size": 39.1, "mean_absolute_difference_in_changes_between_members_as_percent_of_their_mean_size": 6.7}}}]}